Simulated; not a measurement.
{"material": "Sc(0001) on In₂O₃(110) (bixbyite structure)", "family": "metal films on ceramics with which they would react", "design": {"metal": "Sc(0001)", "substrate": "In2O3(110)"}, "interface": "Sc(0001) on In₂O₃(110) (bixbyite structure)", "metal_structure": "hcp", "model": "A clean film on a clean face, at 0 K. It is strained to a common cell with at least six of its atoms to a layer, and never to a smaller one or a multiple of that, even where the two lattices match, so it usually meets the face at many different sites. The work of adhesion is the work to part them, or twice the metal's surface energy if that is less. The contact angle follows from it by the Young–Dupré equation.", "method": "r²SCAN+rVV10 with PAW at 450 eV, in the DFT code. The learned potential PET-MAD searched for the face's reconstruction and the film's placing, and DFT relaxed the lowest that it found, with the ceramic's lower half held and the film's outer layers rigid. There is no dipole correction. Each material's crystal and surface energy, and an insulator's band edges, were calculated once beforehand, and aren't among this design's timed runs.", "check_against_measurements": {"summary": "This method failed its check. On 45 pairs that would react, changes in the work of adhesion were 1.3 J/m² from those of liquid drops, mostly read at second hand, where 0.45 was allowed and predicting none gives 0.94. Under half of the large changes had the right sign. The drops' works were divided by 0.78, for temperature. A real drop lies on the products of its reaction, while this film lies on the unreacted crystal. The angle was not scored, and the height and any barrier are unchecked.", "properties": {}}, "warnings": ["A barrier below about 1 eV may be no barrier at all, since r²SCAN's Fermi level stops near its own conduction edge, which lies up to 0.8 eV below HSE06's."], "caution": "Some of these results are doubtful; see the notes after them.", "work_of_adhesion_J_per_m2": 3.0, "work_to_part_J_per_m2": 5.98, "work_to_part_before_sides_relax_J_per_m2": 14.7, "work_to_part_by_PET_MAD_J_per_m2": 5.62, "given_back_as_sides_relax_J_per_m2": {"film": 0.24, "ceramic": 8.49}, "contact_angle_degrees": 0, "metal_surface_energy_J_per_m2": 1.5, "ceramic_surface_energy_mean_of_both_faces_J_per_m2": 1.53, "first_layer_above_highest_ceramic_atom_angstrom": -1.37, "first_layer_to_nearest_ceramic_atom": {"Sc–O": {"least_angstrom": 1.97, "mean_angstrom": 2.0, "film_atoms": 15, "film_atoms_near_the_least": 15, "near_means_within_angstrom": 0.35}, "Sc–In": {"least_angstrom": 2.93, "mean_angstrom": 3.05, "film_atoms": 15, "film_atoms_near_the_least": 14, "near_means_within_angstrom": 0.35}}, "in_the_top_angstrom_of_a_cell_of_the_bare_face": "6 O and 4 In", "area_angstrom2": 145.1, "film_principal_strains": [0.0173, -0.0033], "angle_as_laid_between_film_shortest_in_plane_bond_and_face_shortest_repeat_degrees": 19.5, "k_mesh": [3, 2, 1], "electron_barrier_with_HSE06_edges_eV": -0.65, "ceramic_HSE06_gap_on_its_mesh_eV": 2.65, "barrier_range_over_the_middle_atoms_eV": 1.13, "barrier_definition": "The bulk's HSE06 conduction edge, lined up on the electrostatic potential at the slab's middle atoms, less the slab's r²SCAN+rVV10 Fermi level. The range is the span of those atoms' line-ups. That span is between single sites of a thin, relaxed slab, and isn't the mean's error. In 173 test designs the innermost atoms alone moved the mean by at most about 0.25 eV.", "bulk_HSE06_and_r2SCAN_edges_seconds_on_16_CPUs": 905, "structure_relaxed_by_PET_MAD": {"cell_angstrom": [[8.772, 0.0, 0.0], [2.924, 16.54, 0.0], [0.0, 0.0, 33.982]], "elements": ["O", "O", "O", "O", "In", "In", "O", "O", "In", "In", "In", "In", "O", "O", "In", "In", "O", "O", "O", "O", "In", "In", "O", "O", "O", "O", "O", "O", "In", "In", "In", "In", "O", "O", "O", "O", "O", "O", "In", "In", "O", "O", "O", "O", "In", "In", "O", "O", "In", "In", "In", "In", "O", "O", "In", "In", "O", "O", "O", "O", "In", "In", "O", "O", "O", "O", "O", "O", "In", "In", "In", "In", "O", "O", "O", "O", "O", "O", "In", "In", "O", "O", "O", "O", "In", "In", "O", "O", "In", "In", "In", "In", "O", "O", "In", "In", "O", "O", "O", "O", "In", "In", "O", "O", "O", "O", "O", "O", "In", "In", "In", "In", "O", "O", "O", "O", "O", "O", "In", "In", "O", "O", "O", "O", "In", "In", "O", "O", "In", "In", "In", "In", "O", "O", "In", "In", "O", "O", "O", "O", "In", "In", "O", "O", "O", "O", "O", "O", "In", "In", "In", "In", "O", "O", "O", "O", "O", "O", "In", "In", "Sc", "Sc", "Sc", "Sc", "Sc", "Sc", "Sc", "Sc", "Sc", "Sc", "Sc", "Sc", "Sc", "Sc", "Sc", "Sc", "Sc", "Sc", "Sc", "Sc", "Sc", "Sc", "Sc", "Sc", "Sc", "Sc", "Sc", "Sc", "Sc", "Sc", "Sc", "Sc", "Sc", "Sc", "Sc", "Sc", "Sc", "Sc", "Sc", "Sc", "Sc", "Sc", "Sc", "Sc", "Sc", "Sc", "Sc", "Sc", "Sc", "Sc", "Sc", "Sc", "Sc", "Sc", "Sc", "Sc", "Sc", "Sc", "Sc", "Sc"], "positions_angstrom": [[6.474, 0.1, 5.5], [3.55, 8.37, 5.5], [3.742, 2.054, 5.558], [9.59, 10.324, 5.558], [1.669, 1.827, 5.794], [7.517, 10.097, 5.794], [6.102, 5.756, 5.714], [3.178, 14.026, 5.714], [7.3, 16.518, 5.914], [10.224, 8.248, 5.914], [7.316, 4.133, 5.922], [4.392, 12.403, 5.922], [8.435, 2.392, 5.707], [5.511, 10.662, 5.707], [4.131, 6.4, 6.093], [9.979, 14.67, 6.093], [2.006, 6.178, 6.046], [7.853, 14.448, 6.046], [8.055, 8.102, 6.023], [5.131, 16.372, 6.023], [7.132, 1.166, 7.237], [4.208, 9.436, 7.237], [8.353, 5.175, 7.426], [5.429, 13.445, 7.426], [1.941, 2.932, 7.524], [7.789, 11.202, 7.524], [6.291, 3.176, 7.482], [3.367, 11.446, 7.482], [4.176, 2.817, 7.577], [10.024, 11.087, 7.577], [7.106, 6.943, 7.495], [4.182, 15.213, 7.495], [3.883, 4.915, 7.729], [9.731, 13.185, 7.729], [5.008, 0.78, 7.808], [2.084, 9.05, 7.808], [5.048, 7.526, 7.733], [10.895, 15.795, 7.733], [1.675, 5.075, 7.827], [7.523, 13.345, 7.827], [4.986, 16.536, 9.02], [7.91, 8.266, 9.02], [8.08, 1.842, 9.082], [5.156, 10.112, 9.082], [7.514, 3.982, 9.168], [4.59, 12.252, 9.168], [2.256, 6.555, 9.336], [8.103, 14.825, 9.336], [1.457, 2.078, 9.428], [7.304, 10.348, 9.428], [4.402, 6.202, 9.388], [10.25, 14.472, 9.388], [6.542, 5.849, 9.417], [3.618, 14.119, 9.417], [4.179, 0.147, 9.639], [10.027, 8.417, 9.639], [3.604, 2.296, 9.661], [9.452, 10.566, 9.661], [0.834, 4.162, 9.713], [6.682, 12.432, 9.713], [7.118, 7.364, 10.9], [4.194, 15.634, 10.9], [3.786, 4.893, 11.02], [9.634, 13.163, 11.02], [6.711, 3.374, 11.035], [3.787, 11.644, 11.035], [4.91, 7.481, 11.066], [10.757, 15.751, 11.066], [7.508, 1.314, 11.177], [4.584, 9.584, 11.177], [1.66, 5.449, 11.177], [7.508, 13.719, 11.177], [5.421, 0.905, 11.279], [2.497, 9.175, 11.279], [0.954, 1.244, 11.336], [6.802, 9.514, 11.336], [9.199, 7.261, 11.34], [6.275, 15.531, 11.34], [4.584, 2.961, 11.419], [10.432, 11.231, 11.419], [9.482, 4.238, 12.704], [6.552, 12.507, 12.672], [6.812, 6.23, 12.713], [3.908, 14.512, 12.728], [4.582, 6.036, 12.67], [10.451, 14.346, 12.704], [3.385, 1.92, 12.981], [9.191, 10.202, 12.945], [7.321, 4.128, 12.99], [4.387, 12.418, 12.949], [4.412, -0.002, 12.961], [1.435, 8.281, 12.944], [2.488, 6.368, 13.062], [8.372, 14.63, 13.05], [1.291, 2.188, 13.23], [7.103, 10.471, 13.213], [7.835, 2.03, 13.27], [4.859, 10.311, 13.235], [5.172, 4.023, 13.38], [2.238, 12.312, 13.322], [1.262, 5.315, 14.531], [7.151, 13.542, 14.507], [5.441, 0.987, 14.69], [2.424, 9.301, 14.626], [4.861, 6.957, 14.554], [10.833, 15.328, 14.615], [9.18, 7.393, 14.683], [6.321, 15.593, 14.661], [7.101, 6.979, 14.729], [4.253, 15.227, 14.754], [4.233, 2.832, 14.839], [10.017, 11.154, 14.781], [1.002, 0.82, 14.943], [6.658, 9.109, 14.9], [7.895, 4.912, 14.98], [5.033, 13.068, 14.94], [2.119, 3.41, 15.022], [7.888, 11.597, 14.994], [7.546, 0.919, 15.043], [4.498, 9.044, 14.844], [5.062, 4.166, 16.547], [10.9, 12.443, 16.289], [2.226, 6.014, 16.383], [8.252, 14.251, 16.205], [1.565, 8.2, 16.351], [7.509, 16.361, 16.349], [8.056, 2.376, 16.622], [6.391, 12.07, 17.733], [4.358, 6.192, 16.482], [10.385, 14.466, 16.505], [1.505, 2.138, 16.668], [7.319, 10.325, 16.688], [3.684, 1.752, 16.702], [9.494, 10.138, 16.707], [7.266, 4.44, 16.992], [4.37, 12.441, 16.832], [6.442, 6.595, 16.798], [3.803, 14.59, 16.905], [3.776, 8.266, 16.753], [6.763, -0.109, 16.962], [4.466, 2.997, 18.309], [10.361, 11.468, 18.217], [1.965, 1.914, 21.127], [6.167, 9.705, 21.253], [10.056, 8.816, 21.794], [7.552, 16.181, 21.112], [2.056, 3.554, 18.356], [7.837, 11.053, 19.841], [0.956, 5.671, 18.129], [7.651, 13.792, 18.228], [7.778, 1.088, 18.398], [3.99, 9.601, 18.362], [8.508, 3.888, 20.916], [5.13, 13.372, 19.715], [3.911, 6.6, 19.797], [10.198, 14.009, 21.071], [6.292, 4.495, 21.983], [3.989, 11.635, 21.208], [7.134, 7.933, 18.31], [4.806, 15.93, 18.29], [10.946, 7.217, 20.547], [7.83, 5.817, 20.56], [13.399, 5.056, 20.775], [11.371, 10.253, 20.935], [8.179, 9.372, 20.814], [13.931, 8.058, 20.649], [12.108, 13.481, 20.535], [8.883, 12.474, 20.694], [14.627, 11.461, 19.847], [12.389, 16.957, 20.833], [9.406, 15.753, 20.561], [14.97, 14.684, 20.746], [13.321, 20.247, 20.27], [9.769, 19.313, 20.666], [15.608, 17.993, 20.819], [11.962, 8.396, 23.374], [8.985, 7.455, 23.219], [14.686, 6.254, 23.288], [12.687, 11.853, 23.258], [9.535, 10.64, 23.42], [15.096, 9.629, 23.275], [13.187, 15.159, 23.419], [10.173, 14.042, 23.199], [15.811, 12.925, 23.457], [13.789, 18.484, 23.281], [10.571, 17.342, 23.395], [16.344, 16.234, 23.264], [11.421, 5.246, 23.35], [11.195, 20.645, 23.123], [16.92, 19.634, 23.312], [10.823, 7.047, 25.89], [7.704, 5.945, 25.89], [13.357, 4.842, 25.89], [11.408, 10.355, 25.89], [8.289, 9.253, 25.89], [13.942, 8.15, 25.89], [11.993, 13.663, 25.89], [8.874, 12.561, 25.89], [14.527, 11.458, 25.89], [12.577, 16.971, 25.89], [9.459, 15.869, 25.89], [15.111, 14.766, 25.89], [13.162, 20.279, 25.89], [10.043, 19.176, 25.89], [15.696, 18.074, 25.89], [12.058, 8.518, 28.482], [8.939, 7.415, 28.482], [14.592, 6.312, 28.482], [12.642, 11.826, 28.482], [9.524, 10.723, 28.482], [15.176, 9.62, 28.482], [13.227, 15.134, 28.482], [10.108, 14.031, 28.482], [15.761, 12.928, 28.482], [13.812, 18.441, 28.482], [10.693, 17.339, 28.482], [16.346, 16.236, 28.482], [11.473, 5.21, 28.482], [11.278, 20.647, 28.482], [16.931, 19.544, 28.482]]}, "structure_relaxed_by_DFT": {"cell_angstrom": [[8.772, 0.0, 0.0], [2.924, 16.54, 0.0], [0.0, 0.0, 33.982]], "elements": ["O", "O", "O", "O", "In", "In", "O", "O", "In", "In", "In", "In", "O", "O", "In", "In", "O", "O", "O", "O", "In", "In", "O", "O", "O", "O", "O", "O", "In", "In", "In", "In", "O", "O", "O", "O", "O", "O", "In", "In", "O", "O", "O", "O", "In", "In", "O", "O", "In", "In", "In", "In", "O", "O", "In", "In", "O", "O", "O", "O", "In", "In", "O", "O", "O", "O", "O", "O", "In", "In", "In", "In", "O", "O", "O", "O", "O", "O", "In", "In", "O", "O", "O", "O", "In", "In", "O", "O", "In", "In", "In", "In", "O", "O", "In", "In", "O", "O", "O", "O", "In", "In", "O", "O", "O", "O", "O", "O", "In", "In", "In", "In", "O", "O", "O", "O", "O", "O", "In", "In", "O", "O", "O", "O", "In", "In", "O", "O", "In", "In", "In", "In", "O", "O", "In", "In", "O", "O", "O", "O", "In", "In", "O", "O", "O", "O", "O", "O", "In", "In", "In", "In", "O", "O", "O", "O", "O", "O", "In", "In", "Sc", "Sc", "Sc", "Sc", "Sc", "Sc", "Sc", "Sc", "Sc", "Sc", "Sc", "Sc", "Sc", "Sc", "Sc", "Sc", "Sc", "Sc", "Sc", "Sc", "Sc", "Sc", "Sc", "Sc", "Sc", "Sc", "Sc", "Sc", "Sc", "Sc", "Sc", "Sc", "Sc", "Sc", "Sc", "Sc", "Sc", "Sc", "Sc", "Sc", "Sc", "Sc", "Sc", "Sc", "Sc", "Sc", "Sc", "Sc", "Sc", "Sc", "Sc", "Sc", "Sc", "Sc", "Sc", "Sc", "Sc", "Sc", "Sc", "Sc"], "positions_angstrom": [[6.474, 0.1, 5.5], [3.55, 8.37, 5.5], [3.742, 2.054, 5.558], [9.59, 10.324, 5.558], [1.669, 1.827, 5.794], [7.517, 10.097, 5.794], [6.102, 5.756, 5.714], [3.178, 14.026, 5.714], [7.3, 16.518, 5.914], [10.224, 8.248, 5.914], [7.316, 4.133, 5.922], [4.392, 12.403, 5.922], [8.435, 2.392, 5.707], [5.511, 10.662, 5.707], [4.131, 6.4, 6.093], [9.979, 14.67, 6.093], [2.006, 6.178, 6.046], [7.853, 14.448, 6.046], [8.055, 8.102, 6.023], [5.131, 16.372, 6.023], [7.132, 1.166, 7.237], [4.208, 9.436, 7.237], [8.353, 5.175, 7.426], [5.429, 13.445, 7.426], [1.941, 2.932, 7.524], [7.789, 11.202, 7.524], [6.291, 3.176, 7.482], [3.367, 11.446, 7.482], [4.176, 2.817, 7.577], [10.024, 11.087, 7.577], [7.106, 6.943, 7.495], [4.182, 15.213, 7.495], [3.883, 4.915, 7.729], [9.731, 13.185, 7.729], [5.008, 0.78, 7.808], [2.084, 9.05, 7.808], [5.048, 7.526, 7.733], [10.895, 15.795, 7.733], [1.675, 5.075, 7.827], [7.523, 13.345, 7.827], [4.986, 16.536, 9.02], [7.91, 8.266, 9.02], [8.08, 1.842, 9.082], [5.156, 10.112, 9.082], [7.514, 3.982, 9.168], [4.59, 12.252, 9.168], [2.256, 6.555, 9.336], [8.103, 14.825, 9.336], [1.457, 2.078, 9.428], [7.304, 10.348, 9.428], [4.402, 6.202, 9.388], [10.25, 14.472, 9.388], [6.542, 5.849, 9.417], [3.618, 14.119, 9.417], [4.179, 0.147, 9.639], [10.027, 8.417, 9.639], [3.604, 2.296, 9.661], [9.452, 10.566, 9.661], [0.834, 4.162, 9.713], [6.682, 12.432, 9.713], [7.118, 7.364, 10.9], [4.194, 15.634, 10.9], [3.786, 4.893, 11.02], [9.634, 13.163, 11.02], [6.711, 3.374, 11.035], [3.787, 11.644, 11.035], [4.91, 7.481, 11.066], [10.757, 15.751, 11.066], [7.508, 1.314, 11.177], [4.584, 9.584, 11.177], [1.66, 5.449, 11.177], [7.508, 13.719, 11.177], [5.421, 0.905, 11.279], [2.497, 9.175, 11.279], [0.954, 1.244, 11.336], [6.802, 9.514, 11.336], [9.199, 7.261, 11.34], [6.275, 15.531, 11.34], [4.584, 2.961, 11.419], [10.432, 11.231, 11.419], [9.476, 4.247, 12.692], [6.562, 12.504, 12.636], [6.8, 6.223, 12.695], [3.911, 14.515, 12.699], [4.572, 6.047, 12.685], [10.456, 14.347, 12.708], [3.378, 1.932, 12.961], [9.192, 10.211, 12.923], [7.318, 4.132, 13.003], [4.395, 12.419, 12.94], [4.414, 0.012, 12.97], [1.436, 8.284, 12.962], [2.481, 6.362, 13.048], [8.374, 14.639, 13.03], [1.291, 2.205, 13.236], [7.103, 10.475, 13.21], [7.84, 2.039, 13.244], [4.849, 10.312, 13.224], [5.168, 4.026, 13.359], [2.24, 12.316, 13.306], [1.25, 5.322, 14.54], [7.161, 13.563, 14.484], [5.457, 1.007, 14.648], [2.396, 9.299, 14.646], [4.838, 6.991, 14.552], [10.836, 15.337, 14.579], [9.166, 7.382, 14.654], [6.333, 15.624, 14.669], [7.082, 6.977, 14.717], [4.264, 15.239, 14.732], [4.23, 2.842, 14.823], [10.02, 11.162, 14.774], [0.996, 0.825, 14.92], [6.675, 9.095, 14.843], [7.887, 4.912, 14.991], [5.062, 13.12, 14.868], [2.102, 3.408, 15.012], [7.889, 11.625, 14.954], [7.552, 0.944, 15.024], [4.489, 9.091, 14.894], [5.029, 4.164, 16.49], [10.928, 12.476, 16.234], [2.209, 6.009, 16.388], [8.229, 14.278, 16.204], [1.492, 8.222, 16.38], [7.56, 16.374, 16.332], [8.041, 2.417, 16.612], [6.445, 12.054, 17.718], [4.324, 6.212, 16.481], [10.409, 14.482, 16.472], [1.518, 2.131, 16.668], [7.294, 10.345, 16.634], [3.703, 1.715, 16.649], [9.463, 10.222, 16.727], [7.234, 4.452, 17.013], [4.404, 12.377, 16.71], [6.412, 6.571, 16.771], [3.855, 14.581, 16.84], [3.722, 8.274, 16.775], [6.794, -0.09, 16.892], [4.468, 2.996, 18.215], [10.333, 11.562, 18.17], [1.967, 1.929, 21.104], [6.171, 9.686, 21.136], [10.092, 8.785, 21.788], [7.604, 16.084, 21.043], [2.241, 3.528, 18.318], [7.942, 10.943, 19.725], [0.968, 5.735, 18.143], [7.766, 13.683, 18.216], [7.858, 1.028, 18.345], [4.042, 9.785, 18.213], [8.526, 3.837, 20.874], [5.089, 13.356, 19.61], [3.928, 6.582, 19.67], [10.138, 13.943, 21.068], [6.301, 4.49, 21.893], [4.006, 11.625, 21.162], [7.251, 7.932, 18.178], [4.663, 15.97, 18.291], [10.991, 7.12, 20.602], [7.741, 5.686, 20.378], [13.425, 5.032, 20.636], [11.427, 10.194, 20.867], [8.182, 9.267, 20.734], [13.907, 8.079, 20.474], [12.051, 13.418, 20.395], [8.888, 12.388, 20.662], [14.7, 11.465, 19.848], [12.369, 16.995, 20.823], [9.47, 15.717, 20.435], [14.947, 14.652, 20.619], [13.34, 20.258, 20.195], [9.751, 19.284, 20.59], [15.564, 17.855, 20.622], [11.967, 8.339, 23.26], [8.997, 7.418, 23.149], [14.71, 6.237, 23.137], [12.709, 11.866, 23.157], [9.546, 10.568, 23.304], [15.069, 9.612, 23.129], [13.183, 15.169, 23.334], [10.222, 14.036, 23.112], [15.794, 12.851, 23.381], [13.831, 18.487, 23.185], [10.536, 17.319, 23.34], [16.324, 16.202, 23.138], [11.436, 5.234, 23.293], [11.208, 20.582, 22.998], [16.921, 19.623, 23.192], [10.832, 7.001, 25.837], [7.713, 5.898, 25.837], [13.366, 4.795, 25.837], [11.416, 10.309, 25.837], [8.298, 9.206, 25.837], [13.95, 8.103, 25.837], [12.001, 13.616, 25.837], [8.882, 12.514, 25.837], [14.535, 11.411, 25.837], [12.586, 16.924, 25.837], [9.467, 15.822, 25.837], [15.12, 14.719, 25.837], [13.171, 20.232, 25.837], [10.052, 19.13, 25.837], [15.705, 18.027, 25.837], [12.066, 8.471, 28.429], [8.947, 7.368, 28.429], [14.6, 6.266, 28.429], [12.651, 11.779, 28.429], [9.532, 10.676, 28.429], [15.185, 9.574, 28.429], [13.236, 15.087, 28.429], [10.117, 13.984, 28.429], [15.77, 12.881, 28.429], [13.82, 18.395, 28.429], [10.702, 17.292, 28.429], [16.354, 16.189, 28.429], [11.481, 5.163, 28.429], [11.286, 20.6, 28.429], [16.939, 19.497, 28.429]]}, "work_of_adhesion_is_capped": "The calculated work to part is larger than the metal's own work of cohesion, so the work of adhesion is the latter. The work to part is the interface's, and a margin of under about 0.1 J/m² doesn't settle which would break first.", "notes_on_the_results": {"known_limit": "The size of a negative barrier is unsure. Such a value says only that this method finds no barrier, with r²SCAN+rVV10's Fermi level above even HSE06's bulk conduction edge. Electrons can then enter the ceramic and bend its bands over 1 to 3 nm, so the value depends on the depth at which it's read, which here is the middle of a thin slab. On TiO₂ and titanates, and less so on NaTaO₃ and WO₃, a negative value may come more from the line-up than from bending, as it depends on which atoms place the edge. Which atoms place the edge correctly wasn't established.", "warnings": ["This interface has reacted: the film has pulled 5 O out of place, breaking each one's shortest bond to the ceramic. So these works are not those of an intact interface.", "The ceramic's top, from which the height is taken, is at its highest O, and 3.38 Å above the bare face's. Of the atoms in its outer 1 Å, 13 of 13 O have risen by 0.13 to 3.56 Å and 3 of 8 In have risen by 0.12 to 0.17 Å. The rest have kept their heights within 0.1 Å.", "Relaxed from where they part, the two sides would give 7.33 J/m². The work to part is less, since a side lies lower when it's relaxed as it was first made.", "In every placing that PET-MAD tried, some atom left its layer, so this interface is not abrupt.", "By PET-MAD's energies of known phases, these two would react, by 1.46 eV an atom. This is their contact before any new phase has grown."]}, "run_times": ["search of a film's placings with PET-MAD (220 atoms): 524 s on 16 vCPUs (Intel Xeon).", "r²SCAN+rVV10 relaxation of a slab (220 atoms): 607 s on 60 vCPUs (AMD EPYC).", "r²SCAN+rVV10 relaxation of a slab, 8 runs (60 to 160 atoms): 69 to 3,791 s each on 16 vCPUs (AMD EPYC, Intel Xeon).", "r²SCAN+rVV10 levels of a slab (220 atoms): 189 s on 60 vCPUs (AMD EPYC)."]}